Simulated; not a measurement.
{"formula": "ThOSe", "space_group": "P4/nmm", "property": "relaxed structure and ground state", "method": {"name": "BEEF-vdW", "program": "VASP 6.6.1", "in_general": "The crystal is relaxed with density functional theory in VASP, a plane-wave PAW code, using BEEF-vdW, a nonlocal van der Waals functional that was trained on molecules, solids and surfaces, with spin. DFT starts from a learned potential's guess (PET-MAD or PET-OMat) where that lies near the starting structure, and from the starting structure too where the guess goes far. A few collinear magnetic orders are tried wherever a moment survives, and the relaxation keeps the starting symmetry unless such an order lowers it. All this is at 0 K, for perfectly ordered crystals, without zero-point energy, spin–orbit coupling or a Hubbard U. VASP gives the energies, forces and stresses, and our own optimiser moves the atoms and the cell, with the stress corrected for the finite cutoff."}, "notes": ["Thorium has no stable isotope, so this crystal is radioactive."], "values": {"volume_Å3_per_atom": 19.6, "density_g_per_cm3": 9.24, "formation_energy_eV_per_atom": -2.936, "band_gap_eV": 0.96, "least_direct_gap_eV": 0.96, "magnetic_order": "none"}, "structure": {"origin_choice": 2, "cell": {"a": 4.054, "c": 7.153}, "sites": [["Th", "2c", 0.25, 0.25, 0.1873], ["O", "2a", 0.75, 0.25, 0], ["Se", "2c", 0.25, 0.25, 0.6373]], "relaxed_in": "BEEF-vdW", "starting_structure": "a measured one from the Crystallography Open Database", "before_relaxation": {"space_group": "P4/nmm", "origin_choice": 2, "cell": {"a": 4.018, "c": 7.02}, "sites": [["Th", "2c", 0.25, 0.25, 0.1896], ["O", "2a", 0.75, 0.25, 0], ["Se", "2c", 0.25, 0.25, 0.6367]]}}, "measured": ["Measured at 100 K: a = 4.018 Å and c = 7.020 Å (Koscielski et al., Inorganic Chemistry, 2012; COD 4329800). The relaxed volume is 3.7% larger. In the measured cell, the relaxed fractional coordinates put every atom within 0.02 Å of its measured place."], "notes_on_the_results": {"notes": ["Relaxed ThOSe: space group P4/nmm, 6 atoms in the primitive cell, 19.60 Å³ per atom, 9.24 g/cm³", "Neighbours: Th has 4 O at 2.43 Å and 5 Se (4 at 3.13 and 1 at 3.22 Å) [1 more Se at 3.93 Å]. O has 4 Th at 2.43 Å. Se has 5 Th (4 at 3.13 and 1 at 3.22 Å). The shortest Th–Th distance is 3.92 Å.", "Formation energy: −2.936 eV per atom, from fcc Th (space group Fm-3m), O₂ molecules and trigonal Se (space group P3_121).", "Magnetism: no moments survive from a start with parallel spins.", "Band gap (BEEF-vdW): 0.96 eV, direct, at Γ."]}, "run_times": {"this_calculation": ["VASP, BEEF-vdW single point, 3 runs (6 atoms): from 23 s (192 k-points) to 40 s (256 k-points) on 16 vCPUs (Intel Xeon), summing to 1.7 min.", "The learned potential PET-OMat, finite-difference Hessian to precondition DFT's relaxation, 2 runs (6 atoms): 12 s each on 4 vCPUs (AMD EPYC).", "VASP, BEEF-vdW relaxation, 2 runs (6 atoms): 87 s (96 k-points, 3 steps) and 93 s (75 k-points, 4 steps) on 16 vCPUs (AMD EPYC).", "VASP, BEEF-vdW single point with band energies (6 atoms, 192 k-points, bands at 126 k-points): 46 s on 16 vCPUs (Intel Xeon).", "Together these used 89 vCPU-minutes."]}}